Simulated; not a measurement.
{"formula": "La3Y2Ir2", "space_group": "C2/m", "property": "electric field gradients and quadrupole couplings", "method": {"name": "r²SCAN", "program": "dft", "known_error": "These runs use's own PAW data, which differ from the ground state's."}, "notes": ["The gradients are for atoms at rest. Vzz is the tensor's principal value of largest size. A coupling is the size of eQVzz/h, for the isotope's tabulated quadrupole moment Q (Stone, IAEA, INDC(NDS)-0833, 2021). A site's number counts its element's sites in the structure's order.", "Spin–orbit coupling is left out, which can move the gradients at and beside Ir. In our tests it moved some heavy elements' by next to nothing, and Bi's in Bi₂Se₃ by over half."], "caution": "Some of these results are doubtful; see the notes after them.", "structure": {"cell": {"a": 12.491, "b": 3.965, "c": 9.164, "beta": 115.52}, "sites": [["La", "2a", 0, 0, 0], ["La", "4i", 0.1138, 0, 0.4235], ["Y", "4i", 0.3213, 0, 0.1867], ["Ir", "4i", 0.3151, 0, 0.755]], "relaxed_in": "r²SCAN", "starting_structure": "a calculated one from the Alexandria database"}, "values": {"sites": {"La1": {"Vzz_1e21_V_per_m2": 16.5, "asymmetry": 0.22, "isotope": "139La", "quadrupole_coupling_size_MHz": 82.0, "highest_NQR_line_MHz": 17.5}, "La2": {"Vzz_1e21_V_per_m2": -5.35, "asymmetry": 0.66, "isotope": "139La", "quadrupole_coupling_size_MHz": 26.6, "highest_NQR_line_MHz": 5.44}, "Y": {"Vzz_1e21_V_per_m2": 7.6, "asymmetry": 0.72}, "Ir": {"Vzz_1e21_V_per_m2": 14.4, "asymmetry": 0.48, "Vzz_axis": "along b", "isotope": "191Ir", "quadrupole_coupling_size_MHz": 285, "highest_NQR_line_MHz": 148}}}, "ground_state": {"method": "r²SCAN", "program": "dft", "energy_above_hull_meV_per_atom": 57, "magnetic_order": "none"}, "notes_on_the_results": {"notes": ["By Löwdin's projections in the DFT code, Ir's d orbitals hold 8.09 electrons, and dxy + dx²−y² − (dxz + dyz)/2 − dz² is −0.03, with z along the axis of Vzz. These counts move charge from anions to cations, so they compare only between sites with like neighbours, and to about 0.03 electron. A positive imbalance makes Vzz more positive, but uneven p orbitals, which aren't counted, often outweigh it.", "The gradient at Ir is less sure than the known error says.", "At La1, La2 and Y, a coarser mesh of k-points may change the gradient by up to a quarter, or by 0.04 × 10²¹ V/m² where it is small."]}, "run_times": {"this_property": ["r²SCAN single point with electric field gradients (7 atoms, 2,100 k-points): 2.7 min on 16 vCPUs (Intel Xeon).", "r²SCAN single point with electric field gradients on a coarser k-mesh as a check (7 atoms, 972 k-points): 2.2 min on 4 vCPUs (Intel Xeon).", "r²SCAN single point (7 atoms, 432 k-points): 14 s on 16 vCPUs (AMD EPYC).", "Together these used 56 vCPU-minutes."]}}